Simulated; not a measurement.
{"material": "amorphous N₄₃Si₃₁H₂₆ at 2.112 g/cm³", "nominal_atomic_percent": {"H": 26.0, "N": 43.0, "Si": 31.0}, "how_its_cells_were_made": "Learned potentials (NEPs) cooled 6 melts of about 120 atoms (starting temperature 4000 K) at 8.8 K/ps, at the stated density. Of several coolings of each, the amorphous one of lowest energy was annealed by the learned potential PET-MAD. The amorphous ones were 3 from NEP89 and 3 from the NEP fitted to PBEsol. VASP, in r²SCAN+rVV10 without spin, then relaxed each glass's atoms at 0 K. Springs hindered gas molecules from forming while it was hot. The density is an input. So fast a quench leaves far more dangling bonds than a real film has, and the composition may really crystallise or unmix.", "cells": 6, "density": {"method": "It's an input.", "g_per_cm3": 2.11}, "pressure": {"method": "The static pressure at that density, in r²SCAN+rVV10 by our DFT code.", "known_error": "It was within 1.5 GPa of VASP's in 19 films. It depends on the quench, and isn't a prediction of a deposited film's stress.", "gpa": -1.3}, "thermal_conductivity": {"method": "Calculated by the harmonic theory of Allen and Feldman, in r²SCAN+rVV10 without spin, by our plane-wave PAW DFT code. That relaxed each cell's atoms again at its volume, to 0.003 eV/Å, and found its force constants by perturbation theory, at 500 eV and the k-point (¼, ¼, ¼). They were interpolated to 4×4×4 wavevectors, with the long-ranged forces of the Born charges. A mode's diffusivity sums its couplings to the others by the heat flux, and we gave that sum's delta function a Gaussian's standard deviation of 1.7 to 1.8 meV, which is four spacings of the lower half of the modes. The modes have Bose–Einstein statistics, and the structure is frozen at every temperature. Anharmonicity, the long free paths of sound waves, any electrons' heat and a film's interfaces are left out.", "known_error": "It failed its check, and can read far too low. For 17 films of silicon nitride, silicon and carbon at room temperature, it gave a median 0.7 of the measured value, and 0.4 to 1.0 for eight in ten. It told them apart no better than one constant does. Hydrogenated silicon came out at a third of the measured value, and a bulk diamond-like carbon at under a tenth. Three carbon films read 0.8 to 1.5 at room temperature, and 0.4 to 0.9 at 100 K.", "numerical_tests": "In tests on ten networks' cells, more k-points moved the value at 300 K by 1% or less, and the Born charges' forces by up to 3%. Twice the atoms raised silicon's by 11%. VASP's force constants, with our own sum, agreed within about 1% in one cell.", "cautions": ["Some of these results are doubtful; see the notes after them."], "at_300_k_w_per_m_k": 0.8, "its_standard_error_over_the_cells": 0.02, "by_cell_at_300_k_w_per_m_k": {"1": 0.741, "2": 0.787, "3": 0.769, "4": 0.803, "5": 0.888, "6": 0.815}, "thermal_diffusivity_at_300_k_mm2_per_s": 0.457, "by_temperature_w_per_m_k": {"100 K": 0.328, "150 K": 0.498, "200 K": 0.628, "250 K": 0.726, "300 K": 0.8, "400 K": 0.903, "500 K": 0.966, "600 K": 1.01}, "notes_on_the_results": {"cautions": ["In cells 2, 5 and 6, halving or doubling the Gaussian changes the value at 100 K by 10 to 11%."]}}, "minimum_thermal_conductivity": {"method": "Cahill and Pohl's formula, for comparison, with the speeds of sound from Voigt's averages of VASP's r²SCAN+rVV10 elastic constants. For those a learned potential proposed how the ions follow a strain.", "known_error": "For 17 films, the value at 300 K was a median 0.75 of the measured one, and 0.55 to 1.5 for eight in ten. It told them apart no better than one constant does.", "longitudinal_and_transverse_speeds_km_per_s": [7.39, 4.39], "at_300_k_w_per_m_k": 1.4, "at_high_temperature_w_per_m_k": 1.7}, "thermodynamics": {"method": "Our harmonic sums over the same r²SCAN+rVV10 modes of our DFT code, at constant volume.", "known_error": "They weren't checked against measurements. They leave out anharmonicity, expansion, the glass transition and the configurational entropy.", "heat_capacity_j_per_g_k": {"100 K": 0.22, "150 K": 0.393, "200 K": 0.556, "250 K": 0.703, "300 K": 0.83, "400 K": 1.03, "500 K": 1.16, "600 K": 1.25}, "vibrational_entropy_at_300_k_j_per_k_and_mole_of_atoms": 9.77, "zero_point_energy_mev_per_atom": 153.0}, "vibrations": {"method": "Our sums over the same harmonic r²SCAN+rVV10 modes and Allen–Feldman diffusivities of our DFT code, with the cells pooled. A participation ratio is 1 where all atoms share a mode's energy equally.", "known_error": "They weren't checked against measurements. In four cells of various glasses, VASP's wavenumbers agreed within about 5 cm⁻¹ (root mean square). So small a cell describes the lowest band poorly, and overstates a localised mode's participation ratio.", "columns": ["per cent of the modes", "their mean diffusivity in mm²/s", "per cent of the conductivity at 300 K", "their mean participation ratio at Γ", "per cent of the infrared intensity at Γ, by the Born charges of every cell"], "by_wavenumber_per_cm": {"0 to 200": [9.2, 0.837, 32.8, 0.35, 0.6], "200 to 400": [21.1, 0.521, 40.7, 0.41, 3.6], "400 to 600": [16.6, 0.354, 16.8, 0.35, 9.7], "600 to 800": [15.1, 0.171, 4.9, 0.25, 20.2], "800 to 1000": [18.6, 0.188, 4.0, 0.23, 44.1], "1000 to 1200": [8.5, 0.137, 0.8, 0.08, 11.9], "1200 to 1400": [1.5, 0.041, 0.0, 0.04, 1.4], "1400 to 1600": [0.6, 0.005, 0.0, 0.03, 0.3], "2000 to 2200": [0.7, 0.001, 0.0, 0.01, 1.1], "2200 to 2400": [1.5, 0.002, 0.0, 0.01, 1.0], "2400 to 2600": [0.1, 0.0, 0.0, 0.01, 0.0], "3000 to 3200": [0.1, 0.01, 0.0, 0.01, 0.8], "3200 to 3400": [0.8, 0.001, 0.0, 0.01, 1.8], "3400 to 3600": [4.9, 0.001, 0.0, 0.01, 2.4], "3600 to 3800": [0.3, 0.0, 0.0, 0.01, 0.1]}}, "dielectric_response": {"method": "Perturbation theory in r²SCAN+rVV10 by our DFT code, on a shifted 2×2×2 mesh, with the ions' part from the harmonic modes at Γ. One soft mode can dominate that part in a cell, so these are medians over every cell.", "known_error": "These weren't checked against measurements, and defect levels in a quenched cell's gap can inflate them. In 16 cells the electronic constant was a median 7% above that of a method in VASP, and the static one 11%.", "electronic_dielectric_constant": 3.37, "static_dielectric_constant": 6.09, "mean_born_charges_e": {"H": 0.09, "N": -2.11, "Si": 2.82}}, "run_times": ["r²SCAN+rVV10 relaxation, perturbation theory with a field and Allen–Feldman sums in our DFT code, 6 runs (119 to 124 atoms): 774 to 925 s each on 16 vCPUs (AMD EPYC)."]}